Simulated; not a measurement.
{"formula": "Ca2Fe2Co3C4", "space_group": "Fmmm", "property": "magnetic moments under pressure", "method": {"name": "r²SCAN, from cells of slightly less and more volume with the shape and atoms relaxed, at 0 K", "program": "dft", "known_error": "In our tests of r²SCAN on three strongly magnetic metals, the net moment's fall with pressure was within 12% of the measured one in two of them, but three times too small in YFe₂, and in 29 crystals whose d ln m/d ln V was 1 or more, another meta-GGA found no magnetic order in half, and typically differed by a factor of two in the rest."}, "notes": ["The remaining notes are on the crystal's structure and ground state.", "r²SCAN puts the magnetic metals Cr, Fe and Co too low in energy beside many of their compounds, so one that has been made can seem unstable, most of all where that element is among its competing phases.", "r²SCAN can give a metal moments that are too large, or that the real one lacks, and can choose the wrong order."], "values": {"log_moment_slope_with_log_volume": 5.14, "hydrostatic_bulk_modulus_GPa": 194}, "structure": {"cell": {"a": 4.913, "b": 9.464, "c": 9.987}, "sites": [["Ca", "8i", 0, 0, 0.35], ["Fe", "8f", 0.25, 0.25, 0.25], ["Co", "4a", 0, 0, 0], ["Co", "8e", 0.25, 0.25, 0], ["C", "16m", 0, 0.1605, 0.1321]], "relaxed_in": "r²SCAN", "starting_structure": "a calculated one, made by putting other elements into a structure from the Materials Project or the Crystallography Open Database and relaxing it with the learned potential PET-OMat"}, "ground_state": {"method": "r²SCAN", "program": "dft", "energy_above_hull_meV_per_atom": 214, "magnetic_order": "ferrimagnetic"}, "notes_on_the_results": {"notes": ["With 2% less and more volume (steps of 0.02 in ln V), and the shape and atoms relaxed, in the same magnetic order, the pressure changes by +4.07 and −3.68 GPa, which is a bulk modulus of 194 GPa. Each 1% of volume changes a by 0.29%, b by 0.47% and c by 0.24%.", "The integral of the spin density's size, which is 0.25 μB per atom, changes by −9.09% when squeezed and by +11.48% when stretched, so d ln m/d ln V is 5.14. The net moment changes by −0.012 and +0.003 μB per formula unit."]}, "run_times": {"this_property": ["r²SCAN relaxation in a fixed cell, 6 runs (11 atoms, 720 k-points, spin-polarised): from 26 s (2 steps) to 37 s (4 steps) on 16 vCPUs (AMD EPYC), summing to 3.1 min."]}}